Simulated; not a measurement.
{"material": "amorphous Zr₀.₈Sc₀.₂O₁.₉ on 4H-SiC", "family": "amorphous insulators on GaN and silicon carbide", "design": {"channel": "4H-SiC", "host": "Zr", "guest": "Sc", "share": 0.2, "nitrogen": 0}, "what": "one periodic stack of amorphous Zr₀.₈Sc₀.₂O₁.₉ and 4H-SiC(0001), with two interfaces", "formula": "Sc6Zr24C120H24O69Si120", "method": "Quenched from the melt with the learned potential PET-MAD, and partly relaxed in r²SCAN with the channel's inner planes held. The barriers use this stack's line-up, HSE06 edges for the channel, and dielectric-dependent PBE0 edges for the vibrating glass. The channel is two mirrored halves, whose backs are capped with hydrogen and face each other across a gap.", "check_against_measurements": {"summary": "Barriers for holes were compared with 18 photoemission values from three groups, mostly of simple oxides on GaN. A change of insulator within one group's values was 0.63 eV off, against 1.03 eV for predicting no change, but among the metal oxides alone it was hardly better than predicting no change. Barriers for electrons failed the same check (1.6 eV off, no better than no change), and oxynitrides, the interface's own dipole and the other properties are unchecked.", "properties": {"barrier for holes": {"bar": "missed, with an error in a change of 0.63 eV, where 0.5 was allowed and predicting no change gives 1.03", "least_change_taken_as_resolved": "0.65 eV"}}, "failed": {"barrier for electrons": "an error in a change of 1.63 eV, against a bar of 0.50 and 1.60 for predicting no change"}}, "known_limit": "Against 12 measured cases on GaN and SiC, ten of this method's conduction edges were within about 0.8 eV, as often high as low. MgO's was about 3 eV too low, and that of an oxide of Al and Ti 1.5 eV too high. So a change in the barrier for electrons between insulators was no better than predicting none.", "caveats": ["By our own rule, a cell is partly crystallised if its cations' strongest Bragg peak is over half a perfect crystal's. Glassy ones have 0.15 to 0.4 of it, and some lie between.", "The hybrid's gaps of these glasses can miss those of real films by about 2 eV either way. Silica's is 9.9 eV against a measured 8.9 (Afanas'ev and Stesmans, 2000), and MgO's barriers on GaN are 2.3 eV for holes and 0.1 for electrons, against a measured 1.2 and 2.8 (Supardan and colleagues, 2019)."], "quench_ps": 13.8, "partly_crystallised": false, "strongest_bragg_peak_of_the_cations": 0.454, "barriers_ev": {"electrons": 0.448, "holes": 2.137}, "r2scan_gap_at_one_k_point_ev": 2.415, "largest_force_left_ev_angstrom": 0.152, "structure_from_learned_potential": {"lattice_angstrom": [[9.228, 5.328, 0.0], [-9.228, 5.328, 0.0], [0.0, 0.0, 43.521]], "sites_fractional": [["Si", 0.0065, 0.5065, 0.6297], ["Si", 0.1672, 0.8368, 0.6302], ["Si", 0.0033, 0.006, 0.6299], ["Si", 0.1687, 0.3349, 0.6318], ["Si", 0.3367, 0.6738, 0.63], ["Si", 0.335, 0.17, 0.6306], ["Si", 0.4998, 0.5055, 0.6294], ["Si", 0.6679, 0.8411, 0.6309], ["Si", 0.5027, 0.0071, 0.6296], ["Si", 0.6672, 0.3382, 0.6297], ["Si", 0.8358, 0.6739, 0.6291], ["Si", 0.834, 0.1717, 0.6301], ["C", 0.1692, 0.672, 0.6151], ["C", 0.3341, 0.0033, 0.6159], ["C", 0.1698, 0.1713, 0.6159], ["C", 0.3325, 0.503, 0.6158], ["C", 0.5023, 0.8397, 0.6155], ["C", 0.501, 0.3374, 0.6156], ["C", 0.6679, 0.6728, 0.6157], ["C", 0.8357, 0.0053, 0.6159], ["C", 0.6688, 0.173, 0.6151], ["C", 0.8362, 0.5046, 0.6161], ["C", 0.0018, 0.8386, 0.6153], ["C", 0.0027, 0.3368, 0.6163], ["Si", 0.1671, 0.6675, 0.5719], ["Si", 0.3333, 0.0003, 0.5722], ["Si", 0.1674, 0.1678, 0.5722], ["Si", 0.3327, 0.5001, 0.5723], ["Si", 0.5003, 0.8343, 0.5721], ["Si", 0.4999, 0.3337, 0.5721], ["Si", 0.6667, 0.668, 0.5721], ["Si", 0.8336, 0.0008, 0.5722], ["Si", 0.667, 0.1678, 0.5718], ["Si", 0.8337, 0.5005, 0.5721], ["Si", 0.0003, 0.8343, 0.5719], ["Si", 0.0007, 0.3338, 0.5723], ["C", 0.1667, 0.5, 0.5575], ["C", 0.3333, 0.8333, 0.5575], ["C", 0.1667, 1.0, 0.5575], ["C", 0.3333, 0.3333, 0.5575], ["C", 0.5, 0.6667, 0.5575], ["C", 0.5, 0.1667, 0.5575], ["C", 0.6667, 0.5, 0.5575], ["C", 0.8333, 0.8333, 0.5575], ["C", 0.6667, 1.0, 0.5575], ["C", 0.8333, 0.3333, 0.5575], ["C", 0.0, 0.6667, 0.5575], ["C", 0.0, 0.1667, 0.5575], ["Si", 0.1667, 0.5, 0.514], ["Si", 0.3333, 0.8333, 0.514], ["Si", 0.1667, 1.0, 0.514], ["Si", 0.3333, 0.3333, 0.514], ["Si", 0.5, 0.6667, 0.514], ["Si", 0.5, 0.1667, 0.514], ["Si", 0.6667, 0.5, 0.514], ["Si", 0.8333, 0.8333, 0.514], ["Si", 0.6667, 1.0, 0.514], ["Si", 0.8333, 0.3333, 0.514], ["Si", 0.0, 0.6667, 0.514], ["Si", 0.0, 0.1667, 0.514], ["C", 0.1667, 0.6667, 0.4995], ["C", 0.3333, 0.0, 0.4995], ["C", 0.1667, 0.1667, 0.4995], ["C", 0.3333, 0.5, 0.4995], ["C", 0.5, 0.8333, 0.4995], ["C", 0.5, 0.3333, 0.4995], ["C", 0.6667, 0.6667, 0.4995], ["C", 0.8333, 0.0, 0.4995], ["C", 0.6667, 0.1667, 0.4995], ["C", 0.8333, 0.5, 0.4995], ["C", 0.0, 0.8333, 0.4995], ["C", 0.0, 0.3333, 0.4995], ["Si", 0.1667, 0.6667, 0.4561], ["Si", 0.3333, 0.0, 0.4561], ["Si", 0.1667, 0.1667, 0.4561], ["Si", 0.3333, 0.5, 0.4561], ["Si", 0.5, 0.8333, 0.4561], ["Si", 0.5, 0.3333, 0.4561], ["Si", 0.6667, 0.6667, 0.4561], ["Si", 0.8333, 0.0, 0.4561], ["Si", 0.6667, 0.1667, 0.4561], ["Si", 0.8333, 0.5, 0.4561], ["Si", 0.0, 0.8333, 0.4561], ["Si", 0.0, 0.3333, 0.4561], ["C", 1.0, 0.5, 0.4418], ["C", 0.1667, 0.8333, 0.4418], ["C", 0.0, 0.0, 0.4418], ["C", 0.1667, 0.3333, 0.4418], ["C", 0.3333, 0.6667, 0.4418], ["C", 0.3333, 0.1667, 0.4418], ["C", 0.5, 0.5, 0.4418], ["C", 0.6667, 0.8333, 0.4418], ["C", 0.5, 1.0, 0.4418], ["C", 0.6667, 0.3333, 0.4418], ["C", 0.8333, 0.6667, 0.4418], ["C", 0.8333, 0.1667, 0.4418], ["Si", 1.0, 0.5, 0.3983], ["Si", 0.1667, 0.8333, 0.3983], ["Si", 0.0, 0.0, 0.3983], ["Si", 0.1667, 0.3333, 0.3983], ["Si", 0.3333, 0.6667, 0.3983], ["Si", 0.3333, 0.1667, 0.3983], ["Si", 0.5, 0.5, 0.3983], ["Si", 0.6667, 0.8333, 0.3983], ["Si", 0.5, 1.0, 0.3983], ["Si", 0.6667, 0.3333, 0.3983], ["Si", 0.8333, 0.6667, 0.3983], ["Si", 0.8333, 0.1667, 0.3983], ["C", 0.1667, 0.6667, 0.3838], ["C", 0.3333, 0.0, 0.3838], ["C", 0.1667, 0.1667, 0.3838], ["C", 0.3333, 0.5, 0.3838], ["C", 0.5, 0.8333, 0.3838], ["C", 0.5, 0.3333, 0.3838], ["C", 0.6667, 0.6667, 0.3838], ["C", 0.8333, 0.0, 0.3838], ["C", 0.6667, 0.1667, 0.3838], ["C", 0.8333, 0.5, 0.3838], ["C", 0.0, 0.8333, 0.3838], ["C", 0.0, 0.3333, 0.3838], ["H", 0.1667, 0.6667, 0.3592], ["H", 0.3333, 0.0, 0.3592], ["H", 0.1667, 0.1667, 0.3592], ["H", 0.3333, 0.5, 0.3592], ["H", 0.5, 0.8333, 0.3592], ["H", 0.5, 0.3333, 0.3592], ["H", 0.6667, 0.6667, 0.3592], ["H", 0.8333, 0.0, 0.3592], ["H", 0.6667, 0.1667, 0.3592], ["H", 0.8333, 0.5, 0.3592], ["H", 0.0, 0.8333, 0.3592], ["H", 0.0, 0.3333, 0.3592], ["Si", 0.9992, 0.4985, 0.0028], ["Si", 0.1696, 0.8351, 0.0013], ["Si", 0.0013, 0.0, 0.9993], ["Si", 0.1661, 0.334, 0.9998], ["Si", 0.3342, 0.6682, 0.0015], ["Si", 0.3338, 0.1712, 0.9981], ["Si", 0.5032, 0.5004, 0.9985], ["Si", 0.6658, 0.8314, 0.9984], ["Si", 0.5015, 0.0018, 0.0005], ["Si", 0.6694, 0.3349, 0.001], ["Si", 0.8379, 0.6684, 0.0001], ["Si", 0.831, 0.1657, 0.0], ["C", 0.167, 0.6667, 0.0155], ["C", 0.3353, 0.0043, 0.0138], ["C", 0.1661, 0.1676, 0.0138], ["C", 0.3354, 0.4994, 0.0136], ["C", 0.5022, 0.8341, 0.0143], ["C", 0.5014, 0.335, 0.0137], ["C", 0.6684, 0.6668, 0.0132], ["C", 0.8324, 0.9984, 0.0132], ["C", 0.6679, 0.1677, 0.015], ["C", 0.8347, 0.5025, 0.0154], ["C", 0.0015, 0.835, 0.0145], ["C", 0.9994, 0.3309, 0.0149], ["Si", 0.1668, 0.6669, 0.0585], ["Si", 0.3338, 0.0014, 0.0575], ["Si", 0.1665, 0.1667, 0.0575], ["Si", 0.3339, 0.4994, 0.0576], ["Si", 0.5009, 0.8336, 0.0578], ["Si", 0.4999, 0.3336, 0.0574], ["Si", 0.6667, 0.6666, 0.0574], ["Si", 0.8329, 0.9995, 0.0573], ["Si", 0.6669, 0.1668, 0.0581], ["Si", 0.8334, 0.5007, 0.0584], ["Si", 0.0, 0.8338, 0.0579], ["Si", 0.9999, 0.3323, 0.0582], ["C", 0.1667, 0.5, 0.0722], ["C", 0.3333, 0.8333, 0.0722], ["C", 0.1667, 1.0, 0.0722], ["C", 0.3333, 0.3333, 0.0722], ["C", 0.5, 0.6667, 0.0722], ["C", 0.5, 0.1667, 0.0722], ["C", 0.6667, 0.5, 0.0722], ["C", 0.8333, 0.8333, 0.0722], ["C", 0.6667, 1.0, 0.0722], ["C", 0.8333, 0.3333, 0.0722], ["C", 0.0, 0.6667, 0.0722], ["C", 0.0, 0.1667, 0.0722], ["Si", 0.1667, 0.5, 0.1157], ["Si", 0.3333, 0.8333, 0.1157], ["Si", 0.1667, 1.0, 0.1157], ["Si", 0.3333, 0.3333, 0.1157], ["Si", 0.5, 0.6667, 0.1157], ["Si", 0.5, 0.1667, 0.1157], ["Si", 0.6667, 0.5, 0.1157], ["Si", 0.8333, 0.8333, 0.1157], ["Si", 0.6667, 1.0, 0.1157], ["Si", 0.8333, 0.3333, 0.1157], ["Si", 0.0, 0.6667, 0.1157], ["Si", 0.0, 0.1667, 0.1157], ["C", 0.1667, 0.6667, 0.1302], ["C", 0.3333, 0.0, 0.1302], ["C", 0.1667, 0.1667, 0.1302], ["C", 0.3333, 0.5, 0.1302], ["C", 0.5, 0.8333, 0.1302], ["C", 0.5, 0.3333, 0.1302], ["C", 0.6667, 0.6667, 0.1302], ["C", 0.8333, 0.0, 0.1302], ["C", 0.6667, 0.1667, 0.1302], ["C", 0.8333, 0.5, 0.1302], ["C", 0.0, 0.8333, 0.1302], ["C", 0.0, 0.3333, 0.1302], ["Si", 0.1667, 0.6667, 0.1736], ["Si", 0.3333, 0.0, 0.1736], ["Si", 0.1667, 0.1667, 0.1736], ["Si", 0.3333, 0.5, 0.1736], ["Si", 0.5, 0.8333, 0.1736], ["Si", 0.5, 0.3333, 0.1736], ["Si", 0.6667, 0.6667, 0.1736], ["Si", 0.8333, 0.0, 0.1736], ["Si", 0.6667, 0.1667, 0.1736], ["Si", 0.8333, 0.5, 0.1736], ["Si", 0.0, 0.8333, 0.1736], ["Si", 0.0, 0.3333, 0.1736], ["C", 1.0, 0.5, 0.1879], ["C", 0.1667, 0.8333, 0.1879], ["C", 0.0, 0.0, 0.1879], ["C", 0.1667, 0.3333, 0.1879], ["C", 0.3333, 0.6667, 0.1879], ["C", 0.3333, 0.1667, 0.1879], ["C", 0.5, 0.5, 0.1879], ["C", 0.6667, 0.8333, 0.1879], ["C", 0.5, 1.0, 0.1879], ["C", 0.6667, 0.3333, 0.1879], ["C", 0.8333, 0.6667, 0.1879], ["C", 0.8333, 0.1667, 0.1879], ["Si", 1.0, 0.5, 0.2314], ["Si", 0.1667, 0.8333, 0.2314], ["Si", 0.0, 0.0, 0.2314], ["Si", 0.1667, 0.3333, 0.2314], ["Si", 0.3333, 0.6667, 0.2314], ["Si", 0.3333, 0.1667, 0.2314], ["Si", 0.5, 0.5, 0.2314], ["Si", 0.6667, 0.8333, 0.2314], ["Si", 0.5, 1.0, 0.2314], ["Si", 0.6667, 0.3333, 0.2314], ["Si", 0.8333, 0.6667, 0.2314], ["Si", 0.8333, 0.1667, 0.2314], ["C", 0.1667, 0.6667, 0.2459], ["C", 0.3333, 0.0, 0.2459], ["C", 0.1667, 0.1667, 0.2459], ["C", 0.3333, 0.5, 0.2459], ["C", 0.5, 0.8333, 0.2459], ["C", 0.5, 0.3333, 0.2459], ["C", 0.6667, 0.6667, 0.2459], ["C", 0.8333, 0.0, 0.2459], ["C", 0.6667, 0.1667, 0.2459], ["C", 0.8333, 0.5, 0.2459], ["C", 0.0, 0.8333, 0.2459], ["C", 0.0, 0.3333, 0.2459], ["H", 0.1667, 0.6667, 0.2705], ["H", 0.3333, 0.0, 0.2705], ["H", 0.1667, 0.1667, 0.2705], ["H", 0.3333, 0.5, 0.2705], ["H", 0.5, 0.8333, 0.2705], ["H", 0.5, 0.3333, 0.2705], ["H", 0.6667, 0.6667, 0.2705], ["H", 0.8333, 0.0, 0.2705], ["H", 0.6667, 0.1667, 0.2705], ["H", 0.8333, 0.5, 0.2705], ["H", 0.0, 0.8333, 0.2705], ["H", 0.0, 0.3333, 0.2705], ["O", 0.1812, 0.0967, 0.8296], ["Zr", 0.1744, 0.5399, 0.935], ["O", 0.3348, 0.6748, 0.6672], ["O", 0.1418, 0.1998, 0.9013], ["O", 0.6632, 0.8195, 0.9597], ["O", 0.6847, 0.141, 0.8215], ["O", 0.1461, 0.7285, 0.7337], ["O", 0.686, 0.4355, 0.8469], ["O", 0.3238, 0.6638, 0.9642], ["O", 0.9778, 0.8811, 0.7234], ["O", 0.8451, 0.6737, 0.9615], ["O", 0.9888, 0.3373, 0.9136], ["Zr", 0.6206, 0.0029, 0.9268], ["O", 0.9588, 0.6613, 0.8366], ["O", 0.599, 0.6749, 0.7822], ["O", 0.9936, 0.4853, 0.9652], ["O", 0.4213, 0.8692, 0.7804], ["O", 0.3094, 0.5428, 0.7354], ["Zr", 0.2553, 0.1168, 0.873], ["Zr", 0.4644, 0.1581, 0.7021], ["O", 0.3895, 0.3683, 0.7855], ["Zr", 0.8273, 0.3967, 0.9302], ["O", 0.2599, 0.5813, 0.7925], ["Zr", 0.6601, 0.5252, 0.6946], ["Zr", 0.8509, 0.3476, 0.698], ["O", 0.8313, 0.9685, 0.7876], ["Zr", 0.0137, 0.7295, 0.7016], ["O", 0.7299, 0.4879, 0.9071], ["O", 0.6785, 0.2027, 0.9083], ["Sc", 0.335, 0.3395, 0.9318], ["Zr", 0.0765, 0.3464, 0.8704], ["O", 0.2695, 0.0958, 0.7319], ["Zr", 0.5862, 0.4786, 0.766], ["O", 0.1679, 0.3327, 0.6702], ["O", 0.1101, 0.9244, 0.7794], ["O", 0.549, 0.8576, 0.8412], ["O", 0.9645, 0.1697, 0.8481], ["O", 0.8245, 0.1776, 0.6681], ["O", 0.862, 0.0427, 0.72], ["O", 0.4606, 0.8309, 0.905], ["O", 0.1678, 0.9364, 0.8953], ["O", 0.5987, 0.6469, 0.8872], ["O", 0.6772, 0.1883, 0.7174], ["Zr", 0.6451, 0.9897, 0.6992], ["O", 0.5126, 0.0027, 0.9635], ["O", 0.0014, 0.0016, 0.9611], ["Zr", 0.7927, 0.6462, 0.8628], ["O", 0.1162, 0.2176, 0.7565], ["Sc", 0.5906, 0.2926, 0.8797], ["Zr", 0.7884, 0.8626, 0.749], ["O", 0.8489, 0.8342, 0.8415], ["O", 0.5158, 0.0274, 0.6672], ["O", 0.0162, 0.0181, 0.6674], ["O", 0.3308, 0.1957, 0.9614], ["O", 0.0274, 0.3923, 0.7229], ["O", 0.6956, 0.6469, 0.7318], ["O", 0.4293, 0.9703, 0.7211], ["O", 0.1621, 0.3405, 0.961], ["Zr", 0.4661, 0.9988, 0.8206], ["O", 0.8499, 0.5256, 0.7131], ["O", 0.0498, 0.617, 0.9141], ["O", 0.2342, 0.8267, 0.8272], ["O", 0.7203, 0.4396, 0.7852], ["O", 0.598, 0.8468, 0.7349], ["O", 0.399, 0.0959, 0.7883], ["Zr", 0.4499, 0.6998, 0.8727], ["O", 0.2473, 0.5583, 0.8536], ["O", 0.4355, 0.1079, 0.8575], ["O", 0.6663, 0.8599, 0.6681], ["Sc", 0.0535, 0.8705, 0.8216], ["O", 0.1674, 0.833, 0.9641], ["Zr", 0.2464, 0.1599, 0.7826], ["Zr", 0.6854, 0.6715, 0.9317], ["O", 0.5122, 0.507, 0.9594], ["O", 0.5064, 0.5114, 0.6669], ["Sc", 0.7896, 0.9954, 0.8297], ["Zr", 0.1231, 0.6036, 0.8248], ["Zr", 0.4421, 0.7012, 0.7659], ["O", 0.988, 0.4355, 0.7923], ["O", 0.3407, 0.1687, 0.6683], ["Zr", 0.9719, 0.135, 0.9319], ["O", 0.2956, 0.4987, 0.907], ["O", 0.8266, 0.1614, 0.9617], ["O", 0.1536, 0.8296, 0.6677], ["O", 0.7973, 0.0035, 0.9098], ["Sc", 0.2096, 0.5136, 0.693], ["Zr", 0.284, 0.916, 0.7543], ["Zr", 0.0491, 0.7957, 0.9271], ["O", 0.8367, 0.6754, 0.6672], ["Sc", 0.7945, 0.361, 0.8165], ["O", 0.6658, 0.3446, 0.6686], ["Zr", 0.1248, 0.4103, 0.7631], ["Zr", 0.0676, 0.0904, 0.7091], ["O", 0.688, 0.3441, 0.964], ["O", 0.0187, 0.5096, 0.668], ["O", 0.9646, 0.4298, 0.8521], ["O", 0.8679, 0.7668, 0.9049], ["O", 0.5362, 0.3576, 0.7246], ["O", 0.4172, 0.2941, 0.8949]]}, "structure_after_r2scan": {"lattice_angstrom": [[9.228, 5.328, 0.0], [-9.228, 5.328, 0.0], [0.0, 0.0, 43.521]], "sites_fractional": [["Si", 0.0039, 0.5031, 0.6297], ["Si", 0.1656, 0.8334, 0.6299], ["Si", 0.0024, 0.0034, 0.6301], ["Si", 0.1686, 0.3348, 0.6308], ["Si", 0.3352, 0.6696, 0.6299], ["Si", 0.3339, 0.1662, 0.6305], ["Si", 0.4987, 0.5018, 0.6289], ["Si", 0.6663, 0.8365, 0.6303], ["Si", 0.5009, 0.002, 0.6295], ["Si", 0.6658, 0.333, 0.6291], ["Si", 0.8333, 0.669, 0.6291], ["Si", 0.8326, 0.1668, 0.6298], ["C", 0.1677, 0.6685, 0.6152], ["C", 0.3329, 0.9998, 0.6158], ["C", 0.1689, 0.1688, 0.6159], ["C", 0.3331, 0.5014, 0.6152], ["C", 0.5007, 0.8357, 0.6153], ["C", 0.4998, 0.3338, 0.6155], ["C", 0.667, 0.6695, 0.6155], ["C", 0.8348, 0.0017, 0.6158], ["C", 0.6672, 0.1682, 0.6149], ["C", 0.8346, 0.501, 0.6159], ["C", 0.9999, 0.8353, 0.6155], ["C", 0.0006, 0.3342, 0.6161], ["Si", 0.1668, 0.6669, 0.572], ["Si", 0.3331, 0.9996, 0.5722], ["Si", 0.1673, 0.1673, 0.5723], ["Si", 0.333, 0.5, 0.572], ["Si", 0.4999, 0.8336, 0.572], ["Si", 0.4996, 0.333, 0.572], ["Si", 0.6667, 0.6675, 0.572], ["Si", 0.8336, 0.0002, 0.5722], ["Si", 0.6667, 0.1669, 0.5718], ["Si", 0.8336, 0.4999, 0.572], ["Si", 0.9998, 0.8338, 0.572], ["Si", 0.0001, 0.3334, 0.5723], ["C", 0.1667, 0.5, 0.5575], ["C", 0.3333, 0.8333, 0.5575], ["C", 0.1667, 1.0, 0.5575], ["C", 0.3333, 0.3333, 0.5575], ["C", 0.5, 0.6667, 0.5575], ["C", 0.5, 0.1667, 0.5575], ["C", 0.6667, 0.5, 0.5575], ["C", 0.8333, 0.8333, 0.5575], ["C", 0.6667, 1.0, 0.5575], ["C", 0.8333, 0.3333, 0.5575], ["C", 0.0, 0.6667, 0.5575], ["C", 0.0, 0.1667, 0.5575], ["Si", 0.1667, 0.5, 0.514], ["Si", 0.3333, 0.8333, 0.514], ["Si", 0.1667, 1.0, 0.514], ["Si", 0.3333, 0.3333, 0.514], ["Si", 0.5, 0.6667, 0.514], ["Si", 0.5, 0.1667, 0.514], ["Si", 0.6667, 0.5, 0.514], ["Si", 0.8333, 0.8333, 0.514], ["Si", 0.6667, 1.0, 0.514], ["Si", 0.8333, 0.3333, 0.514], ["Si", 0.0, 0.6667, 0.514], ["Si", 0.0, 0.1667, 0.514], ["C", 0.1667, 0.6667, 0.4995], ["C", 0.3333, 0.0, 0.4995], ["C", 0.1667, 0.1667, 0.4995], ["C", 0.3333, 0.5, 0.4995], ["C", 0.5, 0.8333, 0.4995], ["C", 0.5, 0.3333, 0.4995], ["C", 0.6667, 0.6667, 0.4995], ["C", 0.8333, 0.0, 0.4995], ["C", 0.6667, 0.1667, 0.4995], ["C", 0.8333, 0.5, 0.4995], ["C", 0.0, 0.8333, 0.4995], ["C", 0.0, 0.3333, 0.4995], ["Si", 0.1667, 0.6667, 0.4561], ["Si", 0.3333, 0.0, 0.4561], ["Si", 0.1667, 0.1667, 0.4561], ["Si", 0.3333, 0.5, 0.4561], ["Si", 0.5, 0.8333, 0.4561], ["Si", 0.5, 0.3333, 0.4561], ["Si", 0.6667, 0.6667, 0.4561], ["Si", 0.8333, 0.0, 0.4561], ["Si", 0.6667, 0.1667, 0.4561], ["Si", 0.8333, 0.5, 0.4561], ["Si", 0.0, 0.8333, 0.4561], ["Si", 0.0, 0.3333, 0.4561], ["C", 1.0, 0.5, 0.4418], ["C", 0.1667, 0.8333, 0.4418], ["C", 0.0, 0.0, 0.4418], ["C", 0.1667, 0.3333, 0.4418], ["C", 0.3333, 0.6667, 0.4418], ["C", 0.3333, 0.1667, 0.4418], ["C", 0.5, 0.5, 0.4418], ["C", 0.6667, 0.8333, 0.4418], ["C", 0.5, 1.0, 0.4418], ["C", 0.6667, 0.3333, 0.4418], ["C", 0.8333, 0.6667, 0.4418], ["C", 0.8333, 0.1667, 0.4418], ["Si", 1.0, 0.5, 0.3983], ["Si", 0.1667, 0.8333, 0.3983], ["Si", 0.0, 0.0, 0.3983], ["Si", 0.1667, 0.3333, 0.3983], ["Si", 0.3333, 0.6667, 0.3983], ["Si", 0.3333, 0.1667, 0.3983], ["Si", 0.5, 0.5, 0.3983], ["Si", 0.6667, 0.8333, 0.3983], ["Si", 0.5, 1.0, 0.3983], ["Si", 0.6667, 0.3333, 0.3983], ["Si", 0.8333, 0.6667, 0.3983], ["Si", 0.8333, 0.1667, 0.3983], ["C", 0.1667, 0.6667, 0.3838], ["C", 0.3333, 0.0, 0.3838], ["C", 0.1667, 0.1667, 0.3838], ["C", 0.3333, 0.5, 0.3838], ["C", 0.5, 0.8333, 0.3838], ["C", 0.5, 0.3333, 0.3838], ["C", 0.6667, 0.6667, 0.3838], ["C", 0.8333, 0.0, 0.3838], ["C", 0.6667, 0.1667, 0.3838], ["C", 0.8333, 0.5, 0.3838], ["C", 0.0, 0.8333, 0.3838], ["C", 0.0, 0.3333, 0.3838], ["H", 0.1667, 0.6667, 0.3592], ["H", 0.3333, 0.0, 0.3592], ["H", 0.1667, 0.1667, 0.3592], ["H", 0.3333, 0.5, 0.3592], ["H", 0.5, 0.8333, 0.3592], ["H", 0.5, 0.3333, 0.3592], ["H", 0.6667, 0.6667, 0.3592], ["H", 0.8333, 0.0, 0.3592], ["H", 0.6667, 0.1667, 0.3592], ["H", 0.8333, 0.5, 0.3592], ["H", 0.0, 0.8333, 0.3592], ["H", 0.0, 0.3333, 0.3592], ["Si", 0.9967, 0.4968, 0.0], ["Si", 0.1664, 0.8322, 0.0007], ["Si", 0.0007, 0.9977, 0.0014], ["Si", 0.1656, 0.3293, 0.9993], ["Si", 0.3309, 0.6641, 0.0008], ["Si", 0.3329, 0.1681, 0.9985], ["Si", 0.5035, 0.5004, 0.9972], ["Si", 0.6622, 0.8294, 0.0011], ["Si", 0.4975, 0.9972, 0.0005], ["Si", 0.6661, 0.3311, 0.9999], ["Si", 0.8345, 0.6683, 0.9999], ["Si", 0.8297, 0.1612, 0.9997], ["C", 0.1639, 0.6635, 0.0146], ["C", 0.3328, 0.0009, 0.0138], ["C", 0.1663, 0.1656, 0.0145], ["C", 0.3344, 0.4969, 0.0131], ["C", 0.4973, 0.8307, 0.0151], ["C", 0.5008, 0.3339, 0.0133], ["C", 0.6662, 0.6648, 0.0139], ["C", 0.8314, 0.9969, 0.0143], ["C", 0.6658, 0.1644, 0.0143], ["C", 0.8325, 0.5, 0.0139], ["C", 0.9998, 0.8319, 0.015], ["C", 0.9981, 0.3299, 0.0135], ["Si", 0.1658, 0.6659, 0.0579], ["Si", 0.3332, 0.0006, 0.0575], ["Si", 0.167, 0.1668, 0.0578], ["Si", 0.3339, 0.4989, 0.0572], ["Si", 0.4993, 0.8328, 0.0581], ["Si", 0.5, 0.3338, 0.0571], ["Si", 0.6661, 0.6656, 0.0576], ["Si", 0.8328, 0.9996, 0.0579], ["Si", 0.6666, 0.1662, 0.0577], ["Si", 0.8333, 0.5003, 0.0576], ["Si", 0.9998, 0.8329, 0.0581], ["Si", 0.9996, 0.3325, 0.0575], ["C", 0.1667, 0.5, 0.0722], ["C", 0.3333, 0.8333, 0.0722], ["C", 0.1667, 1.0, 0.0722], ["C", 0.3333, 0.3333, 0.0722], ["C", 0.5, 0.6667, 0.0722], ["C", 0.5, 0.1667, 0.0722], ["C", 0.6667, 0.5, 0.0722], ["C", 0.8333, 0.8333, 0.0722], ["C", 0.6667, 1.0, 0.0722], ["C", 0.8333, 0.3333, 0.0722], ["C", 0.0, 0.6667, 0.0722], ["C", 0.0, 0.1667, 0.0722], ["Si", 0.1667, 0.5, 0.1157], ["Si", 0.3333, 0.8333, 0.1157], ["Si", 0.1667, 1.0, 0.1157], ["Si", 0.3333, 0.3333, 0.1157], ["Si", 0.5, 0.6667, 0.1157], ["Si", 0.5, 0.1667, 0.1157], ["Si", 0.6667, 0.5, 0.1157], ["Si", 0.8333, 0.8333, 0.1157], ["Si", 0.6667, 1.0, 0.1157], ["Si", 0.8333, 0.3333, 0.1157], ["Si", 0.0, 0.6667, 0.1157], ["Si", 0.0, 0.1667, 0.1157], ["C", 0.1667, 0.6667, 0.1302], ["C", 0.3333, 0.0, 0.1302], ["C", 0.1667, 0.1667, 0.1302], ["C", 0.3333, 0.5, 0.1302], ["C", 0.5, 0.8333, 0.1302], ["C", 0.5, 0.3333, 0.1302], ["C", 0.6667, 0.6667, 0.1302], ["C", 0.8333, 0.0, 0.1302], ["C", 0.6667, 0.1667, 0.1302], ["C", 0.8333, 0.5, 0.1302], ["C", 0.0, 0.8333, 0.1302], ["C", 0.0, 0.3333, 0.1302], ["Si", 0.1667, 0.6667, 0.1736], ["Si", 0.3333, 0.0, 0.1736], ["Si", 0.1667, 0.1667, 0.1736], ["Si", 0.3333, 0.5, 0.1736], ["Si", 0.5, 0.8333, 0.1736], ["Si", 0.5, 0.3333, 0.1736], ["Si", 0.6667, 0.6667, 0.1736], ["Si", 0.8333, 0.0, 0.1736], ["Si", 0.6667, 0.1667, 0.1736], ["Si", 0.8333, 0.5, 0.1736], ["Si", 0.0, 0.8333, 0.1736], ["Si", 0.0, 0.3333, 0.1736], ["C", 1.0, 0.5, 0.1879], ["C", 0.1667, 0.8333, 0.1879], ["C", 0.0, 0.0, 0.1879], ["C", 0.1667, 0.3333, 0.1879], ["C", 0.3333, 0.6667, 0.1879], ["C", 0.3333, 0.1667, 0.1879], ["C", 0.5, 0.5, 0.1879], ["C", 0.6667, 0.8333, 0.1879], ["C", 0.5, 1.0, 0.1879], ["C", 0.6667, 0.3333, 0.1879], ["C", 0.8333, 0.6667, 0.1879], ["C", 0.8333, 0.1667, 0.1879], ["Si", 1.0, 0.5, 0.2314], ["Si", 0.1667, 0.8333, 0.2314], ["Si", 0.0, 0.0, 0.2314], ["Si", 0.1667, 0.3333, 0.2314], ["Si", 0.3333, 0.6667, 0.2314], ["Si", 0.3333, 0.1667, 0.2314], ["Si", 0.5, 0.5, 0.2314], ["Si", 0.6667, 0.8333, 0.2314], ["Si", 0.5, 1.0, 0.2314], ["Si", 0.6667, 0.3333, 0.2314], ["Si", 0.8333, 0.6667, 0.2314], ["Si", 0.8333, 0.1667, 0.2314], ["C", 0.1667, 0.6667, 0.2459], ["C", 0.3333, 0.0, 0.2459], ["C", 0.1667, 0.1667, 0.2459], ["C", 0.3333, 0.5, 0.2459], ["C", 0.5, 0.8333, 0.2459], ["C", 0.5, 0.3333, 0.2459], ["C", 0.6667, 0.6667, 0.2459], ["C", 0.8333, 0.0, 0.2459], ["C", 0.6667, 0.1667, 0.2459], ["C", 0.8333, 0.5, 0.2459], ["C", 0.0, 0.8333, 0.2459], ["C", 0.0, 0.3333, 0.2459], ["H", 0.1667, 0.6667, 0.2705], ["H", 0.3333, 0.0, 0.2705], ["H", 0.1667, 0.1667, 0.2705], ["H", 0.3333, 0.5, 0.2705], ["H", 0.5, 0.8333, 0.2705], ["H", 0.5, 0.3333, 0.2705], ["H", 0.6667, 0.6667, 0.2705], ["H", 0.8333, 0.0, 0.2705], ["H", 0.6667, 0.1667, 0.2705], ["H", 0.8333, 0.5, 0.2705], ["H", 0.0, 0.8333, 0.2705], ["H", 0.0, 0.3333, 0.2705], ["O", 0.1673, 0.0519, 0.8306], ["Zr", 0.1815, 0.5146, 0.9342], ["O", 0.3319, 0.6677, 0.6672], ["O", 0.1446, 0.177, 0.9019], ["O", 0.6507, 0.8205, 0.9632], ["O", 0.648, 0.1354, 0.8303], ["O", 0.1498, 0.696, 0.7298], ["O", 0.6479, 0.3912, 0.8433], ["O", 0.3193, 0.6549, 0.9635], ["O", 0.9627, 0.8423, 0.7234], ["O", 0.8381, 0.6803, 0.9616], ["O", 0.9874, 0.3068, 0.913], ["Zr", 0.607, 0.9539, 0.9308], ["O", 0.9311, 0.5951, 0.8309], ["O", 0.5821, 0.6352, 0.7831], ["O", 0.9891, 0.4859, 0.9615], ["O", 0.4095, 0.8319, 0.7807], ["O", 0.3026, 0.5066, 0.7348], ["Zr", 0.2451, 0.0783, 0.8747], ["Zr", 0.4529, 0.1307, 0.7017], ["O", 0.3696, 0.3236, 0.7852], ["Zr", 0.8076, 0.33, 0.9305], ["O", 0.2466, 0.5414, 0.7909], ["Zr", 0.651, 0.5031, 0.6938], ["Zr", 0.8431, 0.3272, 0.698], ["O", 0.8178, 0.9237, 0.7894], ["Zr", 0.0093, 0.6982, 0.6993], ["O", 0.7632, 0.4232, 0.8971], ["O", 0.6675, 0.1397, 0.9074], ["Sc", 0.3569, 0.3254, 0.9296], ["Zr", 0.064, 0.3017, 0.8694], ["O", 0.2584, 0.0561, 0.7319], ["Zr", 0.566, 0.4396, 0.7652], ["O", 0.1702, 0.3407, 0.6684], ["O", 0.0981, 0.8783, 0.7796], ["O", 0.5415, 0.8168, 0.8412], ["O", 0.9407, 0.1124, 0.852], ["O", 0.8222, 0.1668, 0.6677], ["O", 0.8477, 0.0079, 0.721], ["O", 0.4745, 0.7812, 0.9064], ["O", 0.1368, 0.9008, 0.897], ["O", 0.5978, 0.6081, 0.8863], ["O", 0.6689, 0.1673, 0.7168], ["Zr", 0.6355, 0.9655, 0.7001], ["O", 0.5018, 0.9888, 0.9632], ["O", 0.002, 0.9993, 0.9637], ["Zr", 0.7765, 0.5821, 0.8631], ["O", 0.102, 0.1727, 0.756], ["Sc", 0.5887, 0.2242, 0.8728], ["Zr", 0.7746, 0.8265, 0.7494], ["O", 0.8469, 0.7834, 0.8427], ["O", 0.5107, 0.0138, 0.6672], ["O", 0.0136, 0.0123, 0.6677], ["O", 0.3331, 0.1874, 0.9616], ["O", 0.0196, 0.3641, 0.7222], ["O", 0.6765, 0.6139, 0.7324], ["O", 0.4278, 0.9437, 0.7213], ["O", 0.1606, 0.3251, 0.9607], ["Zr", 0.4505, 0.955, 0.822], ["O", 0.8393, 0.5038, 0.7132], ["O", 0.1082, 0.6181, 0.9082], ["O", 0.2167, 0.7764, 0.8279], ["O", 0.7053, 0.3975, 0.7804], ["O", 0.5859, 0.8147, 0.7349], ["O", 0.3829, 0.053, 0.7894], ["Zr", 0.4406, 0.648, 0.8721], ["O", 0.2404, 0.5021, 0.8512], ["O", 0.4021, 0.0356, 0.8603], ["O", 0.6612, 0.8482, 0.6676], ["Sc", 0.044, 0.8185, 0.8221], ["O", 0.1602, 0.8265, 0.9636], ["Zr", 0.2299, 0.1144, 0.7843], ["Zr", 0.6961, 0.6986, 0.9303], ["O", 0.5189, 0.5113, 0.9581], ["O", 0.5056, 0.5037, 0.6664], ["Sc", 0.782, 0.9265, 0.833], ["Zr", 0.1132, 0.5545, 0.8236], ["Zr", 0.4309, 0.665, 0.7653], ["O", 0.9759, 0.3899, 0.7908], ["O", 0.34, 0.1589, 0.6682], ["Zr", 0.9736, 0.1095, 0.9317], ["O", 0.3052, 0.4737, 0.9064], ["O", 0.8245, 0.1496, 0.9608], ["O", 0.1504, 0.8235, 0.6675], ["O", 0.7917, 0.932, 0.9158], ["Sc", 0.2062, 0.5083, 0.6935], ["Zr", 0.2767, 0.8801, 0.7536], ["Zr", 0.0418, 0.7431, 0.9269], ["O", 0.8303, 0.6605, 0.6673], ["Sc", 0.7839, 0.3432, 0.8148], ["O", 0.665, 0.3329, 0.6679], ["Zr", 0.1141, 0.3692, 0.7616], ["Zr", 0.0542, 0.0513, 0.7112], ["O", 0.6779, 0.33, 0.9625], ["O", 0.0117, 0.5075, 0.6686], ["O", 0.9555, 0.3823, 0.8502], ["O", 0.8545, 0.7002, 0.9046], ["O", 0.5209, 0.3303, 0.723], ["O", 0.425, 0.2503, 0.8941]]}, "definitions": "The barrier for holes is the channel's valence edge less the insulator's, and that for electrons is the insulator's conduction edge less the channel's. By our own rule, the glass's valence edge passes over one filled level for every 20 anions, which in oxides usually puts it 0.2 to 0.7 eV under the highest, and with nitrogen can put it further. Its conduction edge passes over up to as many empty levels that are spread over fewer than ten atoms.", "run_times": ["r²SCAN and HSE06 on the channel's crystal (8 atoms): 8 s on 16 vCPUs (Intel Xeon).", "melt, quench and vibrations of the glass with PET-MAD, 6 runs (87 atoms): 1,671 to 1,768 s each on 4 vCPUs (AMD EPYC).", "r²SCAN relaxation of the glass in the DFT code, 6 runs (87 atoms): 64 to 250 s each on 16 vCPUs (AMD EPYC, Intel Xeon).", "levels of the glass in the DFT code, once with HSE06 and twice with dielectric-dependent PBE0, 6 runs (87 atoms): 143 to 413 s each on 16 vCPUs (AMD EPYC).", "melt and quench of the insulator on the channel with PET-MAD, 10 runs (267 atoms): 776 to 1,141 s each on 16 vCPUs (AMD EPYC, Intel Xeon).", "r²SCAN relaxation of the stack in the DFT code, 10 runs (363 atoms): 185 to 467 s each on 16 vCPUs (AMD EPYC, Intel Xeon)."]}